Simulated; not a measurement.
{"formula": "Na3Mg(CO3)(PO4)", "space_group": "P2_1/m", "property": "large polarons", "method": {"name": "r²SCAN, by Fröhlich's model and Feynman's solution of it, from the band masses, the Born charges and the vibrations at Γ", "program": "dft", "known_error": "In our tests on six simple semiconductors and halides, the electrons' coupling lay within 20% of the value that follows from measurements in five (listed by Devreese, arXiv:cond-mat/0004497) and was half of it in CuCl (whose measured phonon we took from memory), and holes, edges of d or f bands and compounds of Pb, Bi or Po weren't tested."}, "notes": ["Masses are in electron masses, at the polar phonons' energy from each band edge, and α is the Fröhlich coupling. The model leaves out short-range forces, which can trap a carrier whatever its α.", "Here k is in the reciprocal vectors of the cell that is given.", "The remaining notes are on the crystal's structure and ground state.", "The gap in r²SCAN is typically 20 to 30% too narrow, by our tests."], "caution": "Some of these results are doubtful; see the notes after them.", "values": {"electron_frohlich_coupling": 3.47, "electron_polaron_binding_meV": 206, "electron_polaron_mass_m_e": 1.3, "hole_frohlich_coupling": null, "hole_polaron_binding_meV": null, "hole_polaron_mass_m_e": null, "mean_longitudinal_polar_phonon_meV": 56}, "structure": {"cell": {"a": 5.126, "b": 6.606, "c": 8.805, "beta": 90.31}, "sites": [["Na", "2e", 0.2367, 0.25, 0.0815], ["Na", "4f", 0.2517, 0.505, 0.7349], ["Mg", "2e", 0.7834, 0.25, 0.6467], ["C", "2e", 0.7313, 0.25, 0.936], ["P", "2e", 0.2939, 0.25, 0.415], ["O", "2e", 0.1503, 0.25, 0.5674], ["O", "2e", 0.5268, 0.25, 0.8499], ["O", "2e", 0.5914, 0.25, 0.4467], ["O", "2e", 0.7104, 0.25, 0.0812], ["O", "2e", 0.9576, 0.25, 0.8728], ["O", "4f", 0.2231, 0.0623, 0.3189]], "relaxed_in": "r²SCAN", "starting_structure": "a calculated one from the Materials Project"}, "ground_state": {"method": "r²SCAN", "program": "dft", "energy_above_hull_meV_per_atom": 0, "magnetic_order": "none"}, "notes_on_the_results": {"notes": ["ε∞ is 2.34 and ε₀ is 6.43, and 1/ε∞ − 1/ε₀, as a mean over directions, is 0.272. The longitudinal polar modes that screen most lie between 25 and 144 meV. One mean stands for them only roughly.", "Electrons, at Γ: the conductivity mass is 0.61, and α uses ⟨√m⟩² = 0.61. Summed over the polar modes, α is 3.47, and with a mean phonon of 56 meV the length √(ħ/2mω) is 10.5 Å. The polaron is bound by 206 meV, and its mass is 1.3.", "Holes, at a point near k = (0, 0.27, 0.49): the conductivity mass is 7.2, and α uses ⟨√m⟩² = 8.9. Summed over the polar modes, α is 13.17, and with a mean phonon of 57 meV the length √(ħ/2mω) is 2.7 Å. The polaron is bound by 1210 meV, and its mass is 5600. With the band's anisotropy, the coupling is taken to add to the polaron's mass as α = 14.89 would in a round band. By direction and band, the masses run from about 5.2 to 22 or more, so one mass stands for them only roughly. The polaron's binding and mass are unsure, since so strongly coupled a carrier may well trap itself and hop, which a large polaron's model doesn't describe. None of these numbers for the holes counts as a value, since in r²SCAN another valley at a point near k = (0.26, 0, −0.28), or a flat stretch of the band, lies within 0.05 eV of their edge, and the model leaves that out.", "The remaining notes are on the crystal's structure and ground state.", "Learned potentials relaxed some other structures of this formula and put them higher, and DFT didn't calculate them, so one may still be lower."]}, "run_times": {"this_property": ["r²SCAN DFPT Γ-point phonons, permittivity and Born charges with their ground state (26 atoms, 36 k-points, further k-points of its own for the field's response): 62 s on 16 vCPUs (AMD EPYC).", "r²SCAN single point with band energies, 2 runs (26 atoms, 36 k-points): 15 s (bands at 105 k-points) and 26 s (bands at 393 k-points) on 16 vCPUs (AMD EPYC).", "r²SCAN single point with band energies, 4 runs (26 atoms, 36 k-points): from 11 s (bands at 1 k-point) to 16 s (bands at 10 k-points) on 4 vCPUs (AMD EPYC), summing to 56 s.", "Together these used 31 vCPU-minutes."]}}